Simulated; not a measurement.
{"formula": "Sc3AuN", "space_group": "C2/c", "property": "relaxed structure and formation energy", "method": {"name": "r²SCAN", "program": "our DFT code", "known_error": "On compounds other than oxides and halides in our tests, it missed measured formation enthalpies by 0.06 eV per atom and volumes by 1.6% on average. Its competing phases and elements may have used any of our builds. Put on one zero, their energies agreed within 0.13 meV per atom in nine of ten, but about one magnetic run in fifty ended in another state."}, "notes": ["A learned potential took the relaxation's first steps, and DFT finished it. No distortion of lower symmetry was looked for, except any that an order of spins or orbitals brings, so the crystal may be unstable against one.", "The values with spin–orbit coupling rest on a further run, with no atom moved. All the others leave it out. In our tests on six compounds, our DFT code and VASP differed by 0.01 eV per atom on average in the coupling's effect on the formation energy.", "The hull is built from a list of measured and predicted phases of these elements, in the same method. Most of those were relaxed by a learned potential and then loosely by DFT, which in a few left the potential's cell as it was.", "In our tests the cohesive energies of 22 transition metals missed by 0.4 eV per atom on average, and a compound carries its elements' errors in proportion.", "The states at the Fermi level are averaged over about 0.1 eV.", "A label such as Sc1 counts that element's sites, in the structure's order.", "The formation energy is relative to hcp Sc (ferromagnetic in r²SCAN, unlike the real metal; the moments lower that metal by about 40 meV per Sc atom), fcc Au and N₂ molecules."], "structure": {"cell": {"a": 10.767, "b": 6.189, "c": 6.166, "beta": 124.95}, "sites": [["Sc", "4e", 0, 0.7121, 0.25], ["Sc", "8f", 0.2319, 0.042, 0.2738], ["Au", "4e", 0, 0.2549, 0.25], ["N", "4c", 0.25, 0.25, 0]], "relaxed_in": "r²SCAN", "before_relaxation": {"source": "a calculated one from the Open Quantum Materials Database", "space_group": "C2/c", "cell": {"a": 10.832, "b": 6.185, "c": 6.175, "beta": 124.71}, "sites": [["Sc", "4e", 0, 0.7303, 0.25], ["Sc", "8f", 0.2409, 0.0469, 0.2879], ["Au", "4e", 0, 0.2538, 0.25], ["N", "4c", 0.25, 0.25, 0]]}}, "values": {"formation_energy_eV_per_atom": -1.331, "energy_above_hull_meV_per_atom": 0, "cohesive_energy_eV_per_atom": 5.39, "band_gap_eV": 0.0, "states_at_fermi_level_per_eV_per_atom": 0.73, "unenhanced_sommerfeld_coefficient_mJ_per_K2_per_mol_of_atoms": 1.72, "density_g_per_cm3": 6.82, "volume_Å3_per_atom": 16.84, "magnetic_order": "none", "formation_energy_with_spin_orbit_eV_per_atom": -1.356, "band_gap_with_spin_orbit_eV": 0.0, "states_at_fermi_level_with_spin_orbit_per_eV_per_atom": 0.73, "dimensions_of_bonding": 3, "is_polar": false, "nearest_neighbours_Å": {"Sc–N": 2.22, "Sc–Au": 2.75}, "neighbours": {"Sc1": "2 N at 2.22 Å (168° apart), 4 Au (1 at 2.83, 2 at 3.09 and 1 at 3.36 Å) and 8 Sc (4 at 3.12, 2 at 3.15 and 2 at 3.16 Å)", "Sc2": "2 N at 2.22 Å (159° apart), 4 Au at 2.75 to 3.46 Å and 9 Sc (8 at 3.12 to 3.16 and 1 at 3.65 Å)", "Au": "12 Sc at 2.75 to 3.46 Å", "N": "6 Sc at 2.22 Å [NSc₆ octahedron]"}, "lowest_mixture_of_other_formulas": [{"formula": "Sc2Au", "space_group": "Pnma", "share_of_atoms": 0.6, "formation_energy_eV_per_atom": -0.715, "structure_is_from": "the Materials Project"}, {"formula": "ScN", "space_group": "Fm-3m", "share_of_atoms": 0.4, "formation_energy_eV_per_atom": -2.18, "structure_is_from": "the Materials Project"}], "energy_above_that_mixture_meV_per_atom": -30}, "notes_on_the_results": {"notes": ["Another structure of this formula, one from OQMD in space group Imma, lies 1 meV per atom below the crystal, which counts as a tie, and has nearly the same volume.", "No lower state came from starting with parallel or opposed spins."]}, "run_times": {"relaxation_and_ground_state": ["The learned potential PET-MAD, first guess at the structure, which DFT may not use (10 atoms): 11 s on 4 vCPUs (AMD EPYC).", "Our DFT code, r²SCAN single point, 2 runs (10 atoms): 22 s (200 k-points, light settings) and 24 s (60 k-points, spin-polarised) on 4 vCPUs (Intel Xeon).", "Our DFT code, r²SCAN single point, 10 runs: from 6 s to 16 s (both of those: 10 atoms, 200 k-points, spin-polarised, light settings) on 16 vCPUs (AMD EPYC), summing to 96 s.", "Our DFT code, r²SCAN relaxation (10 atoms, 6×6×6 k-mesh, 8 steps): 10 s on 16 vCPUs (AMD EPYC).", "Our DFT code, r²SCAN single point with band energies (10 atoms, 300 k-points, bands at 353 k-points): 15 s on 16 vCPUs (AMD EPYC).", "Our DFT code, r²SCAN single point with density of states (10 atoms, 5×5×5 k-mesh, 10×10×10 k-mesh for the density of states): 15 s on 16 vCPUs (Intel Xeon).", "Our DFT code, r²SCAN+SOC single point with density of states (10 atoms, 5×5×5 k-mesh, 10×10×10 k-mesh for the density of states): 23 s on 16 vCPUs (AMD EPYC).", "Together these used 46 vCPU-minutes."]}}